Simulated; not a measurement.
{"formula": "Sc3Si2", "space_group": "P4/mbm", "property": "a calculation that gave no result", "of": {"calculation": "magnetocrystalline anisotropy", "settings": {"functional": "r2SCAN", "self-consistent": false}}, "method": {"name": "magnetocrystalline anisotropy, for the crystal as relaxed in r²SCAN", "program": "dft"}, "caution": "The crystal's structure or ground state is in some doubt; see the notes after the results.", "structure": {"cell": {"a": 7.011, "c": 3.944}, "sites": [["Sc", "2a", 0, 0, 0], ["Sc", "4h", 0.1745, 0.6745, 0.5], ["Si", "4g", 0.3781, 0.8781, 0]], "relaxed_in": "r²SCAN", "starting_structure": "a calculated one from the Open Quantum Materials Database"}, "ground_state": {"method": "r²SCAN", "program": "dft", "energy_above_hull_meV_per_atom": 54, "magnetic_order": "ferromagnetic", "kind_of_order_is_decided_in_this_method": false}, "notes_on_the_results": {"notes": ["The anisotropy is not settled, since the spins' response to spin–orbit coupling could not be solved.", "The remaining notes are on the crystal's structure and ground state.", "The magnetic order is undecided, since the lowest states are too close to rank with confidence. DFT often gives a metal weak moments that the real one lacks, so this one's may not be real."]}, "run_times": {"this_calculation": ["r²SCAN single point with force-theorem magnetic anisotropy, stopped by an error (10 atoms, 250 k-points, spin-polarised): 23 s on 16 vCPUs (AMD EPYC)."]}}